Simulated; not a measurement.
{"formula": "KCu4AsS4", "space_group": "P2_1", "property": "relaxed structure and formation energy", "method": {"name": "r²SCAN", "program": "dft", "known_error": "On compounds other than oxides and halides in our tests, it missed measured formation enthalpies by 0.06 eV per atom and volumes by 1.6% on average. Its competing phases and elements may have used any of our builds. Put on one zero, their energies agreed within 0.13 meV per atom in nine of ten, but about one magnetic run in fifty ended in another state."}, "notes": ["The hull is built from a list of measured and predicted phases of these elements, in the same method. Most of those were relaxed by a learned potential and then loosely by DFT, which in a few left the potential's cell as it was.", "In our tests the cohesive energies of 22 transition metals missed by 0.4 eV per atom on average, and a compound carries its elements' errors in proportion.", "A label such as Cu1 counts that element's sites, in the structure's order.", "Our list of phases has no other structure of this formula, so none was compared.", "r²SCAN puts Cu's and Ag's filled d levels too high, so such a compound's gap is typically 0.6 to 1.1 eV too narrow, and can close."], "structure": {"cell": {"a": 6.498, "b": 6.388, "c": 9.571, "beta": 102.97}, "sites": [["K", "2a", 0.1749, 0, 0.1363], ["Cu", "2a", 0.1347, 0.4907, 0.3889], ["Cu", "2a", 0.2065, 0.143, 0.5462], ["Cu", "2a", 0.4242, 0.1156, 0.8739], ["Cu", "2a", 0.48, 0.8543, 0.514], ["As", "2a", 0.3014, 0.6392, 0.7474], ["S", "2a", 0.0375, 0.4421, 0.6017], ["S", "2a", 0.1138, 0.9059, 0.8082], ["S", "2a", 0.3438, 0.4379, 0.9481], ["S", "2a", 0.4391, 0.622, 0.341]], "relaxed_in": "r²SCAN", "before_relaxation": {"source": "a measured one from the Crystallography Open Database", "space_group": "P2_1", "cell": {"a": 6.616, "b": 6.387, "c": 9.557, "beta": 103.38}, "sites": [["K", "2a", 0.1787, 0, 0.1367], ["Cu", "2a", 0.1379, 0.4965, 0.3891], ["Cu", "2a", 0.2065, 0.1414, 0.5634], ["Cu", "2a", 0.426, 0.1211, 0.8755], ["Cu", "2a", 0.4773, 0.8515, 0.5144], ["As", "2a", 0.2947, 0.6365, 0.7478], ["S", "2a", 0.035, 0.4436, 0.6034], ["S", "2a", 0.1169, 0.9042, 0.8069], ["S", "2a", 0.3341, 0.4398, 0.9491], ["S", "2a", 0.4385, 0.6191, 0.3415]]}}, "values": {"formation_energy_eV_per_atom": -0.469, "energy_above_hull_meV_per_atom": 21, "cohesive_energy_eV_per_atom": 3.58, "band_gap_eV": 1.43, "gap_is_direct": false, "least_direct_gap_eV": 1.47, "density_g_per_cm3": 4.26, "volume_Å3_per_atom": 19.36, "magnetic_order": "none", "dimensions_of_bonding": 3, "is_polar": true, "nearest_neighbours_Å": {"Cu–S": 2.19, "As–S": 2.25, "K–S": 3.13}, "neighbours": {"K": "7 S at 3.13 to 3.63 Å, 2 Cu at 3.36 and 3.60 Å and 2 As at 3.45 and 3.63 Å [2 more S at 4.27 to 4.32 Å]", "Cu1": "4 S (3 at 2.26 to 2.29 and 1 at 3.10 Å) and 3 Cu (2 at 2.62 and 1 at 2.66 Å) [CuS₄, with angles of 86 to 131°; 1 more S at 3.69 Å]", "Cu2": "4 S (1 at 2.27, 2 at 2.32 and 1 at 3.10 Å) and 4 Cu at 2.61 to 2.66 Å", "Cu3": "4 S at 2.28 to 2.42 Å [CuS₄ tetrahedron, angles 104 to 114°]", "Cu4": "2 S at 2.19 and 2.20 Å (168° apart), 3 Cu (1 at 2.61, 1 at 2.62 and 1 at 2.63 Å) and 1 As at 3.06 Å [1 more As at 3.63 Å]", "As": "3 S (1 at 2.25, 1 at 2.28 and 1 at 2.32 Å), 2 Cu at 3.06 and 3.31 Å and 1 K at 3.45 Å", "S1": "4 Cu (3 at 2.27 to 2.32 and 1 at 3.10 Å), 1 As at 2.32 Å and 1 K at 3.14 Å", "S2": "1 As at 2.25 Å, 3 Cu (1 at 2.26, 1 at 2.39 and 1 at 3.10 Å) and 2 K at 3.13 and 3.31 Å", "S3": "2 Cu at 2.28 and 2.30 Å, 1 As at 2.28 Å and 3 K (1 at 3.31, 1 at 3.42 and 1 at 3.63 Å)", "S4": "5 Cu at 2.19 to 2.42 Å and 1 K at 3.33 Å"}, "lowest_mixture_of_other_formulas": [{"formula": "Cu9As4S12", "space_group": "R3", "share_of_atoms": 0.312, "formation_energy_eV_per_atom": -0.323, "structure_is_by_analogy": true}, {"formula": "KCu2S2", "space_group": "I4/mmm", "share_of_atoms": 0.312, "formation_energy_eV_per_atom": -0.7, "structure_is_from": "the Materials Project"}, {"formula": "KCu3S2", "space_group": "P-3m1", "share_of_atoms": 0.225, "formation_energy_eV_per_atom": -0.597, "structure_is_by_analogy": true}, {"formula": "CuAsS", "space_group": "Pnma", "share_of_atoms": 0.15, "formation_energy_eV_per_atom": -0.239, "structure_is_from": "the Materials Project"}], "energy_above_that_mixture_meV_per_atom": 21}, "measured": ["Measured at an unlisted temperature: a = 6.616 Å, b = 6.387 Å, c = 9.557 Å and β = 103.38° (Yao et al., Journal of Solid State Chemistry, 2012; COD 1562758). The relaxed volume is 1.5% smaller. In the measured cell, the relaxed fractional coordinates put every atom within 0.17 Å of its measured place.", "Measured: volume 19.65 Å³/atom (293 K, diffraction)."], "notes_on_the_results": {"notes": ["DFT reaches this structure both by itself and after a learned potential has taken the relaxation's first steps. No distortion of lower symmetry was looked for, except any that an order of spins or orbitals brings, so the crystal may be unstable against one.", "Through its 2 to 4 S, each Cu shares a face with 0 to 1 Cu, an edge with 0 to 1 Cu, and corners with 6 to 9 Cu (Cu–S–Cu 71 to 138°) and 0 to 3 As. Through its 3 S, As shares corners with 9 Cu. That count leaves out K.", "The formation energy is relative to bcc K, fcc Cu, black As (not its usual form) and orthorhombic S₈.", "The KCu₃S₂ in the mixture lies 23 meV per atom below a measured form, which is in space group C2/m (COD 7221193).", "No moments survive from a start with parallel spins.", "The band gap is indirect, from a point near k = (0.15, 0, −0.1) to the zone-boundary point k = (0, 0, 0.5). The least direct gap lies at a point near k = (0.2, 0, −0.17). Here k is in the reciprocal axes of the conventional cell."]}, "run_times": {"relaxation_and_ground_state": ["r²SCAN single point, 2 runs (20 atoms, 24 k-points, spin-polarised): 46 s each on 4 vCPUs (Intel Xeon).", "r²SCAN single point (20 atoms, 96 k-points): 12 s on 16 vCPUs (AMD EPYC).", "r²SCAN relaxation, 2 runs (20 atoms): 12 s (18 k-points, 6 steps) and 37 s (24 k-points, 7 steps) on 16 vCPUs (Intel Xeon).", "r²SCAN single point with band energies, 2 runs (20 atoms, 24 k-points): 28 s (bands at 76 k-points) and 28 s (bands at 22 k-points) on 16 vCPUs (Intel Xeon).", "r²SCAN single point with band energies (20 atoms, 24 k-points, bands at 11 k-points): 31 s on 4 vCPUs (Intel Xeon).", "Together these used 39 vCPU-minutes."]}}